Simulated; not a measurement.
{"subject": "A step of wet etching: the Si–C bond of Si(OH)₃–CH₂Cl, attacked in water by OH⁻, with 3 further water molecules", "context": "The cluster is a free molecule that stands for one site of a low-k film, as made or after a plasma, with no lattice to hold it. The etchant is met in TMAH, KOH and ammonia baths. Clusters and etchants are crossed systematically, so this needn't be a workable etch, and one step's rate isn't a film's etch rate.", "cluster_smiles": "O[Si:1](O)(O)[CH2:2]Cl", "etchant_smiles": "[OH-:3]", "numbered_atoms": "1 is the centre, 2 leaves it, and 3 or an atom like it attacks. Protons on N, O, S and halogens are free to move, so the names are of the starting forms.", "total_charge": -1, "method": {"search": "A learned potential (OrbMol-v2), with a correction for the solvent that we fitted to DFT, searched at random for the complexes, intermediates and saddles, with protons passing directly or by way of the other molecules. It kept only paths on which the named etchant breaks the named bond, though a water may bind the centre too, and which leave the cluster's other bonds whole. So an attack by another of the molecules, on another bond or on a capping group may be faster. Most of that search ran on a quicker network that we taught to copy the potential, which then refined the lowest. All structures are closed shells, so no path by way of radicals, or of the solid's own electrons and holes, was searched.", "structures_and_vibrations": "B3LYP-D4 in PySCF, in a C-PCM continuum of water with SMD's radii (but at least 2 Å for metals), then converged the lowest candidates, followed each saddle downhill to both its ends by relaxations in short steps, and gave the vibrations, by differences of its forces. Its basis is def2-SVP on H to F, and def2-TZVP on heavier atoms without the main groups' f functions, with diffuse functions on N, chalcogens and halogens. Every structure, vibration and energy here is from DFT or beyond. ", "energies": "Final energies are single points by PySCF, in the def2-TZVPD basis with density fitting, in SMD's continuum of water at 25 °C, with SMD18's radii for Br and I and at least 2 Å for each metal. Elements past Kr have def2's scalar-relativistic core potentials, and there is no other relativity, no spin–orbit coupling and no counterpoise correction. The second continuum is C-PCM, with 1.2 times the van der Waals radii (1.32 Å for H, and at least 2.4 Å for metals) and no surface tensions. The values in a vacuum are on the same structures. There most ions with two or more negative charges don't bind their last electrons, which only the basis holds in. CCSD(T) is a composite estimate of its basis limit in a vacuum, with ωB97M-V's solvation energy added: Hartree–Fock in quadruple zeta, MP2's correlation extrapolated from triple and quadruple zeta (both by PySCF), and Psi4's DLPNO-CCSD(T) less its local MP2 in triple zeta, with its normal cut-offs, but for a tight one on pairs and looser ones on triples. The bases are jun-cc-pV(n+d)Z for H, B to F and Al to Cl, cc-pwCVnZ for the d block, and aug-cc-pwCVnZ less its highest diffuse shell for the heavier p block, with core potentials from Cu on. The d block's outer cores and the heavier p block's d shells are correlated, and other cores are frozen. On 14 small reactions of ours, the local approximation was 0.014 eV (0.6% of their mean size) from canonical CCSD(T) on average, and at most 0.04 eV (3%), and bound every complex a little too weakly.", "charges_and_bond_orders": "Charges, Wiberg's bond orders (both in intrinsic atomic orbitals) and frontier levels are ωB97M-V's in SMD. Atoms are numbered by their lines in that point's own structure, and angles are in degrees.", "free_energies": "A free energy adds to each method's energy the zero-point and thermal terms of a rigid rotor and harmonic oscillator, with Grimme's free-rotor entropy for soft modes, at 1 mol/L. Each state is the lowest arrangement that was found for it, with no symmetry number or entropy of conformers, so values are for one bond. Changes of conformer and of hydrogen bonds, the moves of protons away from an intermediate's centre or within the reactants' and products' complexes, and a metal's uptake of water are all taken to be fast.", "barriers_and_rates": "The barrier is the largest rise in free energy along the path, from the separate reactants, their complex, or any intermediate that is reached before that rise's top. B3LYP-D4, with estimated thermal terms, judges which minima off the path are so reached. But where such a minimum seemed deep enough to raise the barrier, and its way in lay within about 30 kJ/mol of that top, ωB97M-V at 25 °C settles it for all methods. Every method's barrier is along the path that is lowest by ωB97M-V, which needn't be its own lowest. Rates are Eyring's, with no tunnelling or recrossing. The continuum is that of pure water at 25 °C at every temperature, which is a rough stand-in for a hot or concentrated bath, and its own entropy is counted in the energy. Bringing molecules together costs a gas's entropy here, so a barrier from the separate reactants probably grows too fast with temperature, by roughly 15 kJ/mol in 100 K, and these rates give no reliable activation energy."}, "known_errors": "These calculations missed their check against measurements, in every method. On 31 measured rates of molecules in water, ωB97M-V's barriers are 13 kJ/mol (17%) off on average, which is over a hundredfold in rate. It orders 49 of 53 clearly different pairs of molecules' rates rightly, but its differences are about as far off as the measured ones are large. Against 19 etch rates of Si, Ge and their compounds, each taken as one site's barrier, it's 27 kJ/mol (30%) off, and orders only 16 of 21 clear pairs rightly, so it doesn't predict selectivities. Its 22 activation energies are 30 kJ/mol (51%) too low on average. No molecule tested an oxidation, fluoride's attack on Si, or any bond of Si or Ge but Si–O, and nothing tested HfO₂, ZrO₂, a low-k film or any III–V compound but AlN. Water's own path also runs in such a bath, so a barrier above water's doesn't mean that this etchant slows the step. In our own tests, three new searches in place of the one, with an earlier and less thorough way of following them up, moved 102 barriers by 4 kJ/mol (6%) on average, 13 of them by over 10, and by at most 26. Converging and vibrating the structures again in a triple-zeta basis on every atom moved 21 smaller cases' barriers by 1.2 kJ/mol (1.4%) on average, and by at most 4. The forces leave out the grid's response. Adding it, on a finer grid, moved 34 structures' free energies by 0.3 kJ/mol on average (0.4% of a typical barrier), and by at most 3.", "separate_reactants": {"about": "The zero of every level is the cluster alone at 1 mol/L, and the etchant together with its waters at 1 mol/L, each in the continuum.", "cluster": {"centre": "Si2", "centre's_charge": 1.87, "centre's_neighbours": [{"atoms": "Si2–C5", "group": "CH₂(Cl), which leaves", "length_ang": 1.867, "bond_order": 0.73, "charge": -0.72}, {"atoms": "Si2–O1", "group": "OH", "length_ang": 1.639, "bond_order": 0.75, "charge": -0.91, "hydrogen_bonds_accepted": 0, "angle_from_the_leaving_atom": 111}, {"atoms": "Si2–O3", "group": "OH", "length_ang": 1.641, "bond_order": 0.75, "charge": -0.91, "hydrogen_bonds_accepted": 0, "angle_from_the_leaving_atom": 112}, {"atoms": "Si2–O4", "group": "OH", "length_ang": 1.636, "bond_order": 0.77, "charge": -0.91, "hydrogen_bonds_accepted": 0, "angle_from_the_leaving_atom": 106}], "highest_filled_eV": -10.399, "lowest_empty_eV": 0.659}, "etchant_with_its_waters": {"molecules": "OH⁻ + 3 H₂O", "highest_filled_eV": -9.85}}, "mechanism": "associative: the centre takes a new group, and the bond breaks afterwards", "lowest_path_found": [{"point": "the reactants' complex", "molecules": "SiCH₄O₃Cl⁻ + 4 H₂O", "free_energy_at_25_C_kJ_per_mol": {"ωB97M-V": -13.0, "PBE0-D3(BJ)": -15.7, "r²SCAN-D4": -19.6, "LC-ωPBE-D3(BJ)": -7.2, "CCSD(T)": -14.5, "ωB97M-V in C-PCM": -20.2}, "energy_without_thermal_terms_by_ωB97M-V_kJ_per_mol": -86.7, "centre": "Si2", "centre's_charge": 1.8, "centre's_neighbours": [{"atoms": "Si2–C5", "group": "CH₂(Cl), which leaves", "length_ang": 1.893, "bond_order": 0.67, "charge": -0.72}, {"atoms": "Si2–O1", "group": "OH", "length_ang": 1.659, "bond_order": 0.72, "charge": -0.95, "hydrogen_bonds_accepted": 0, "angle_from_the_leaving_atom": 105}, {"atoms": "Si2–O3", "group": "OH", "length_ang": 1.656, "bond_order": 0.73, "charge": -0.95, "hydrogen_bonds_accepted": 0, "angle_from_the_leaving_atom": 108}, {"atoms": "Si2–O4", "group": "O", "length_ang": 1.593, "bond_order": 0.95, "charge": -1.08, "hydrogen_bonds_accepted": 2, "angle_from_the_leaving_atom": 111}]}, {"point": "saddle 1", "what": "Between the two ends of its descents, Si2–O10 forms and H12 moves from O10 to O3.", "unstable_mode_per_cm": "143i", "that_mode_mostly_changes": ["Si2–O10"], "free_energy_at_25_C_kJ_per_mol": {"ωB97M-V": 41.9, "PBE0-D3(BJ)": 45.6, "r²SCAN-D4": 35.2, "LC-ωPBE-D3(BJ)": 52.2, "CCSD(T)": 44.2, "ωB97M-V in C-PCM": 36.8}, "energy_without_thermal_terms_by_ωB97M-V_kJ_per_mol": -35.9, "centre": "Si2", "centre's_charge": 1.8, "centre's_neighbours": [{"atoms": "Si2–C5", "group": "CH₂(Cl), which leaves", "length_ang": 1.893, "bond_order": 0.71, "charge": -0.69}, {"atoms": "Si2–O1", "group": "OH", "length_ang": 1.644, "bond_order": 0.76, "charge": -0.93, "hydrogen_bonds_accepted": 0, "angle_from_the_leaving_atom": 114}, {"atoms": "Si2–O3", "group": "OH", "length_ang": 1.659, "bond_order": 0.73, "charge": -0.92, "hydrogen_bonds_accepted": 0, "angle_from_the_leaving_atom": 118}, {"atoms": "Si2–O4", "group": "OH", "length_ang": 1.68, "bond_order": 0.68, "charge": -0.94, "hydrogen_bonds_accepted": 0, "angle_from_the_leaving_atom": 105}, {"atoms": "Si2–O10", "group": "OH", "length_ang": 2.445, "bond_order": 0.18, "charge": -0.9, "hydrogen_bonds_accepted": 2, "angle_from_the_leaving_atom": 77}]}, {"point": "intermediate 1", "what": "an adduct", "molecules": "SiCH₆O₄Cl⁻ + 3 H₂O", "free_energy_at_25_C_kJ_per_mol": {"ωB97M-V": 11.5, "PBE0-D3(BJ)": 19.5, "r²SCAN-D4": 12.0, "LC-ωPBE-D3(BJ)": 21.4, "CCSD(T)": 8.8, "ωB97M-V in C-PCM": 5.3}, "energy_without_thermal_terms_by_ωB97M-V_kJ_per_mol": -72.0, "centre": "Si2", "centre's_charge": 1.77, "centre's_neighbours": [{"atoms": "Si2–C5", "group": "CH₂(Cl), which leaves", "length_ang": 1.968, "bond_order": 0.64, "charge": -0.69}, {"atoms": "Si2–O1", "group": "OH", "length_ang": 1.717, "bond_order": 0.64, "charge": -0.89, "hydrogen_bonds_accepted": 1, "angle_from_the_leaving_atom": 93}, {"atoms": "Si2–O3", "group": "OH", "length_ang": 1.704, "bond_order": 0.67, "charge": -0.93, "hydrogen_bonds_accepted": 0, "angle_from_the_leaving_atom": 87}, {"atoms": "Si2–O4", "group": "OH", "length_ang": 1.711, "bond_order": 0.64, "charge": -0.89, "hydrogen_bonds_accepted": 1, "angle_from_the_leaving_atom": 93}, {"atoms": "Si2–O8", "group": "OH", "length_ang": 1.78, "bond_order": 0.55, "charge": -0.9, "hydrogen_bonds_accepted": 1, "angle_from_the_leaving_atom": 178}]}, {"point": "saddle 2", "what": "Between the two ends of its descents, Si2–C5 breaks and H12 moves from O3 to C5.", "unstable_mode_per_cm": "246i", "that_mode_mostly_changes": ["C5–H12", "Si2–C5"], "free_energy_at_25_C_kJ_per_mol": {"ωB97M-V": 79.2, "PBE0-D3(BJ)": 84.8, "r²SCAN-D4": 78.2, "LC-ωPBE-D3(BJ)": 100.7, "CCSD(T)": 79.1, "ωB97M-V in C-PCM": 66.3}, "energy_without_thermal_terms_by_ωB97M-V_kJ_per_mol": 4.3, "centre": "Si2", "centre's_charge": 1.89, "centre's_neighbours": [{"atoms": "Si2–C5", "group": "CH₂(Cl), which leaves", "length_ang": 2.816, "bond_order": 0.17, "charge": -0.8}, {"atoms": "Si2–O1", "group": "OH", "length_ang": 1.658, "bond_order": 0.7, "charge": -0.89, "hydrogen_bonds_accepted": 1, "angle_from_the_leaving_atom": 81}, {"atoms": "Si2–O3", "group": "OH", "length_ang": 1.665, "bond_order": 0.69, "charge": -0.9, "hydrogen_bonds_accepted": 1, "angle_from_the_leaving_atom": 74}, {"atoms": "Si2–O4", "group": "OH", "length_ang": 1.651, "bond_order": 0.73, "charge": -0.92, "hydrogen_bonds_accepted": 0, "angle_from_the_leaving_atom": 79}, {"atoms": "Si2–O9", "group": "OH", "length_ang": 1.649, "bond_order": 0.73, "charge": -0.95, "hydrogen_bonds_accepted": 0, "angle_from_the_leaving_atom": 176}], "other_changing_bonds": [{"atoms": "C5–H12", "length_ang": 2.066, "bond_order": 0.06}]}, {"point": "the products' complex", "molecules": "SiH₃O₄⁻ + CH₃Cl + 3 H₂O", "free_energy_at_25_C_kJ_per_mol": {"ωB97M-V": -109.4, "PBE0-D3(BJ)": -103.3, "r²SCAN-D4": -113.4, "LC-ωPBE-D3(BJ)": -101.9, "CCSD(T)": -110.5, "ωB97M-V in C-PCM": -110.8}, "energy_without_thermal_terms_by_ωB97M-V_kJ_per_mol": -173.0, "centre": "Si2", "centre's_charge": 1.88, "centre's_neighbours": [{"atoms": "Si2–C5", "group": "CH₃(Cl), which leaves", "length_ang": 3.906, "bond_order": 0, "charge": -0.43}, {"atoms": "Si2–O1", "group": "OH", "length_ang": 1.654, "bond_order": 0.72, "charge": -0.96, "hydrogen_bonds_accepted": 0}, {"atoms": "Si2–O3", "group": "O", "length_ang": 1.583, "bond_order": 0.96, "charge": -1.09, "hydrogen_bonds_accepted": 2}, {"atoms": "Si2–O4", "group": "OH", "length_ang": 1.664, "bond_order": 0.69, "charge": -0.94, "hydrogen_bonds_accepted": 0}, {"atoms": "Si2–O7", "group": "OH", "length_ang": 1.666, "bond_order": 0.69, "charge": -0.94, "hydrogen_bonds_accepted": 0}]}], "barrier": {"at_25_C_kJ_per_mol": {"ωB97M-V": 92.2, "PBE0-D3(BJ)": 100.4, "r²SCAN-D4": 97.9, "LC-ωPBE-D3(BJ)": 107.9, "CCSD(T)": 93.6, "ωB97M-V in C-PCM": 86.5}, "range_over_the_methods_kJ_per_mol": 21.4, "that_range_as_percent_of_ωB97M-V's_barrier": 23, "by_ωB97M-V_it_runs": "from the reactants' complex to saddle 2", "its_parts_by_ωB97M-V_kJ_per_mol": {"energy_in_a_vacuum": 57.0, "the_continuum": 34.0, "zero_point_energy": -1.7, "thermal_enthalpy": -1.6, "minus_T_times_entropy": 4.5}, "the_same_rise_by_the_structures'_B3LYP-D4_kJ_per_mol": 118.4}, "rates": [{"celsius": 25, "barrier_by_ωB97M-V_kJ_per_mol": 92.2, "log10_of_the_rate_per_second_with_1_mol_per_L_of_etchant": {"ωB97M-V": -3.4, "PBE0-D3(BJ)": -4.8, "r²SCAN-D4": -4.4, "LC-ωPBE-D3(BJ)": -6.1, "CCSD(T)": -3.6, "ωB97M-V in C-PCM": -2.4}, "log10_of_the_dilute_rate_constant_from_the_separate_reactants_by_ωB97M-V_L_per_mol_s": -1.1}, {"celsius": 80, "barrier_by_ωB97M-V_kJ_per_mol": 92.8, "log10_of_the_rate_per_second_with_1_mol_per_L_of_etchant": {"ωB97M-V": -0.9, "PBE0-D3(BJ)": -2.1, "r²SCAN-D4": -1.7, "LC-ωPBE-D3(BJ)": -3.7, "CCSD(T)": -1.1, "ωB97M-V in C-PCM": 0.0}}], "net_reaction": {"about": "That bond's reaction with the neutral reagent, between separate molecules in the continuum with no explicit water, each at 1 mol/L but for water, which is pure. Against eight measured equilibria, ωB97M-V's net reactions are 28 kJ/mol (109%) too favourable for the four in which HF replaces a borate's OH, and 6 (47%) off on average for the rest.", "smiles": "O + O[Si](O)(O)CCl >> CCl + O[Si](O)(O)O", "free_energy_at_25_C_kJ_per_mol": {"ωB97M-V": -112.2, "PBE0-D3(BJ)": -107.1, "r²SCAN-D4": -115.6, "LC-ωPBE-D3(BJ)": -108.2, "CCSD(T)": -112.6, "ωB97M-V in C-PCM": -118.2}, "energy_without_thermal_terms_by_ωB97M-V_kJ_per_mol": -100.8}, "starts_in_the_search": 8455, "series": ["Si(OH)₃ bound to an organic group, in which what changes is the group that leaves", "Si(OH)₃–CH₂Cl with each etchant"], "structures_ang": {"the separate cluster": ["O 1.268 0.810 -1.209", "Si 0.463 0.062 0.006", "O 0.929 -1.512 -0.029", "O 0.839 0.818 1.407", "C -1.383 0.252 -0.204", "Cl -2.300 -0.681 1.063", "H 1.283 0.409 -2.092", "H 0.562 -2.136 0.615", "H 1.751 0.803 1.734", "H -1.716 -0.127 -1.179", "H -1.695 1.302 -0.113"], "the reactants' complex": ["O -2.192 -0.739 0.075", "Si -0.726 -0.238 -0.517", "O -1.156 0.589 -1.886", "O 0.156 0.600 0.511", "C 0.156 -1.826 -1.050", "Cl 1.750 -1.481 -1.884", "O 0.786 2.301 -2.823", "O 1.938 2.270 -0.364", "O -2.035 -1.616 2.681", "O 0.153 -0.043 3.027", "H -2.184 -1.102 0.994", "H -0.474 1.192 -2.271", "H 1.270 1.596 0.002", "H -0.435 -2.413 -1.766", "H 0.398 -2.468 -0.192", "H 1.307 2.329 -1.977", "H 1.364 1.853 -3.460", "H 2.794 1.817 -0.348", "H -1.230 -1.083 2.915", "H -1.757 -2.541 2.752", "H -0.054 0.759 3.529", "H 0.171 0.245 2.052"], "saddle 1": ["O -0.915 -1.286 -0.753", "Si -1.580 -0.353 0.426", "O -1.276 -0.769 2.004", "O -3.167 -0.904 0.422", "C -1.693 1.485 -0.012", "Cl -3.289 1.992 -0.768", "O 1.736 -1.506 -1.603", "O 2.322 -1.537 1.126", "O 1.745 1.268 -1.454", "O 0.705 0.451 0.762", "H 0.042 -1.260 -0.981", "H -0.349 -0.558 2.209", "H -3.699 -0.659 -0.348", "H -1.573 2.118 0.876", "H -0.930 1.766 -0.744", "H 1.846 -0.535 -1.732", "H 1.717 -0.716 1.069", "H 2.088 -1.652 -0.694", "H 1.039 1.660 -1.989", "H 1.301 1.011 -0.565", "H 0.731 1.180 1.399", "H 3.199 -1.195 1.352"], "intermediate 1": ["O -1.194 0.465 -1.277", "Si 0.483 0.481 -0.913", "O 1.617 0.339 -2.177", "O 0.999 0.537 0.718", "C 0.632 2.429 -1.152", "Cl -0.450 3.405 -0.017", "O -0.553 -0.715 2.621", "O 0.399 -1.285 -0.708", "O 0.334 -3.025 1.316", "O -2.751 -0.461 0.853", "H -1.564 1.333 -1.493", "H 1.883 -0.576 -2.348", "H 1.213 1.428 1.029", "H 1.647 2.803 -0.959", "H 0.342 2.753 -2.161", "H 0.005 -0.187 1.999", "H -0.103 -1.713 -1.416", "H -0.296 -1.633 2.383", "H 1.246 -3.272 1.532", "H 0.410 -2.380 0.557", "H -2.239 -0.158 0.069", "H -2.060 -0.569 1.544"], "saddle 2": ["O -0.642 -1.267 0.445", "Si 0.822 -0.866 -0.222", "O 0.808 0.561 -1.081", "O 1.698 -2.116 -0.851", "C -0.607 -1.398 -2.589", "Cl -2.396 -1.732 -2.060", "O 0.411 2.956 0.198", "O -1.609 0.069 2.653", "O 1.749 -0.519 1.097", "O 0.737 1.566 2.593", "H -1.350 -1.449 -0.207", "H 0.270 0.330 -1.874", "H 1.288 -2.418 -1.679", "H -0.755 -0.700 -3.435", "H -0.331 -2.359 -3.062", "H 1.145 3.549 -0.026", "H -1.328 -0.431 1.849", "H -2.400 0.557 2.381", "H 1.442 0.223 1.674", "H 0.617 2.168 1.822", "H 0.572 2.138 -0.332", "H -0.143 1.138 2.708"], "the products' complex": ["O 1.573 -0.894 0.834", "Si 1.415 -0.675 -0.797", "O 0.562 0.592 -1.212", "O 2.928 -0.588 -1.484", "C -2.066 -0.670 0.973", "Cl -2.155 -2.315 0.219", "O 0.819 -2.124 -1.363", "O -1.613 0.291 -2.677", "O -0.209 2.436 0.431", "O 1.142 1.275 2.459", "H 1.443 -0.114 1.428", "H -1.838 -0.649 -2.638", "H 3.554 -1.287 -1.245", "H -1.085 -0.575 1.450", "H -2.875 -0.602 1.708", "H -2.188 0.067 0.175", "H -0.779 0.376 -2.121", "H -0.041 -2.380 -0.993", "H 0.183 3.269 0.130", "H 0.103 1.732 -0.235", "H 0.609 1.790 1.795", "H 0.517 1.045 3.162"]}, "run_times": ["search by a learned potential (OrbMol-v2) plus a model of solvation, 3 runs (11 to 22 atoms): 54 to 1,073 s each on 16 vCPUs (AMD EPYC).", "convergence of saddles, with the descents to their ends, by B3LYP-D4 in C-PCM water, in PySCF, 2 runs (22 atoms): 422 to 597 s each on 8 vCPUs (AMD EPYC, Intel Xeon).", "relaxation of the lowest candidates by B3LYP-D4 in C-PCM water, in PySCF, 3 runs (22 atoms): 227 to 323 s each on 8 vCPUs (AMD EPYC, Intel Xeon).", "vibrations by B3LYP-D4 in C-PCM water, in PySCF, 5 runs (22 atoms): 385 to 558 s each on 16 vCPUs (AMD EPYC, Intel Xeon).", "relaxation of the lowest candidates by B3LYP-D4 in C-PCM water, in PySCF, 5 runs (3 to 11 atoms): 17 to 113 s each on 4 vCPUs (AMD EPYC).", "vibrations by B3LYP-D4 in C-PCM water, in PySCF, 5 runs (3 to 11 atoms): 7 to 154 s each on 4 vCPUs (AMD EPYC).", "search by a learned potential (OrbMol-v2) plus a model of solvation, 3 runs (3 to 9 atoms): 10 to 208 s each on 4 vCPUs (AMD EPYC).", "def2-TZVPD single points in PySCF, in four functionals in SMD water, and in ωB97M-V also in C-PCM and a vacuum, 10 runs (3 to 22 atoms): 18 to 556 s each on 4 vCPUs (AMD EPYC, Intel Xeon)."]}